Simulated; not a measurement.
{"formula": "SrPtAl2", "space_group": "Cmcm", "property": "optical response and colour of a metal", "method": {"name": "r²SCAN", "program": "dft", "known_error": "In our tests on 21 metals, its reflectance near 633 nm missed the measured one by 4 percentage points in the median, but by 19 to 28 in copper, TiN and AuAl₂, and in an earlier test by 38 in VN."}, "notes": ["The spectrum is that of independent particles, without local fields or spin–orbit coupling. The free electrons' damping isn't calculated, but taken as 0.1 eV. The transitions between bands are smeared by 0.1 eV, and their lifetimes, which would smooth peaks and dips, are left out.", "A reflectance is a flat surface's at normal incidence, and the colour is that of its mirror reflection in daylight. They and ε are means over polarisations. The film is free-standing and has that mean ε, and the sunlight is AM1.5G. The sphere is far smaller than the wavelength, and a value for a range is a mean over photon energy.", "The lowest plasmon is taken as the first energy at which ε₁ rises through zero with an ε₂ under 2, or under 5 if that zero is sharp. The strongest peak of energy loss can lie far higher. Over 8 eV ε₁ often grazes zero, so the plasmon can be many eV wide, and another zero could have counted. Its energy hasn't been tested against measurement."], "values": {"unscreened_plasma_energy_of_free_electrons_eV": 4.28, "least_unscreened_plasma_energy_over_polarisations_eV": 3.37, "polarisation_of_plasmon_and_onset": "along a", "lowest_plasmon_eV": 12.97, "interband_onset_eV": null, "reflectance_percent": {"450 nm": 40, "550 nm": 50, "633 nm": 58, "650 nm": 59}, "permittivity_at_633_nm": {"ε1": -5.4, "ε2": 11}, "interband_ε2": {"0.5 eV": 55, "0.75 eV": 36, "1 eV": 26, "1.25 eV": 17, "1.5 eV": 18, "2 eV": 10, "3 eV": 7.4, "5 eV": 5.0}, "plasmonic_quality_−ε1/ε2_at_633_nm": 0.5, "colour_CIELAB": {"L*": 76, "a*": 3, "b*": 12, "C*": 12}, "sunlight_absorbed_by_an_opaque_piece_percent": 42, "daylight_through_a_10_nm_film_percent": 42, "width_of_hyperbolic_range_eV": 0.0, "absorption_of_a_small_sphere_in_water_um2_per_um3": {"400 to 700 nm": 28, "700 to 1350 nm": 7.0}, "mean_interband_ε2_from_800_to_2500_nm": 28}, "structure": {"cell": {"a": 4.23, "b": 11.502, "c": 7.345}, "sites": [["Sr", "4c", 0, 0.0483, 0.25], ["Pt", "4c", 0, 0.7791, 0.25], ["Al", "8f", 0, 0.3193, 0.0609]], "relaxed_in": "r²SCAN", "starting_structure": "a calculated one from the Open Quantum Materials Database"}, "ground_state": {"method": "r²SCAN", "program": "dft", "energy_above_hull_meV_per_atom": 0, "magnetic_order": "none"}, "notes_on_the_results": {"notes": ["The free electrons' plasma energy is 4.28 eV (4.8 along a, 3.4 along b and 4.5 along c). The plasmon is given for light polarised along a, where the crystal conducts best. That polarisation's ε₁ first rises through zero at 3.20 eV, but with an ε₂ of 6.7 that is too damped to count as a plasmon. The lowest zero that is sharp, or has little loss, is the plasmon at 12.97 eV.", "Up to 8 eV, the mean ε₂ of the transitions between bands has a local peak of 9.5 at 3.7 eV. For light polarised along a, the ε₂ of the transitions between bands is already over 1 at 0.3 eV, the lowest energy that is looked at, so no onset is given. A clear window, in which it stays under 1 just above the plasmon, is looked for only where the plasmon lies under 5 eV.", "At 633 nm, by axis, ε is −11 + 8.8i along a, −1.1 + 13i along b and −4.6 + 10i along c. Depending on the polarisation, it reflects 71% along a, 49% along b and 54% along c, a contrast of 22 points.", "The absorption of a small sphere of it in water has no strong, clear peak between 0.5 and 5 eV, but rises to 82 μm² per μm³ by 5 eV. The sphere's plasmon needs ε₁ near −3.5 and a small ε₂.", "From 4.13 eV to 7.18 eV, ε₁ is negative for one polarisation and positive for another, and that is the widest of several such stretches. But to count as hyperbolic it has to be larger in size than ε₂ in both, and no such range is 0.05 eV wide. Within that stretch it comes nearest at 5.00 eV, where ε is −0.62 + 6.7i along a, 1.8 + 4.4i along b and −2.7 + 4.0i along c."]}, "run_times": {"this_property": ["r²SCAN single point with independent-particle optics (8 atoms, 320 k-points, 71 empty bands): 39 min on 4 vCPUs (AMD EPYC)."]}}